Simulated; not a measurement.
{"formula": "BaMg3GeN4", "space_group": "Cm", "property": "orbital make-up of the electronic states", "method": {"name": "r²SCAN, with Löwdin's projections of the states", "program": "our DFT code", "known_error": "In our tests on 61 crystals, our DFT code and VASP agreed within 0.05 eV on a centre and 1 point on a share nine times in ten, but another choice of orbitals often changes a share by 10 to 60% of itself, and typically moves a centre by 0.1 eV, or by 0.3 for an early metal's d and 0.7 for a metal's p."}, "notes": ["Our DFT code projects the states on free atoms' orbitals, made orthogonal by Löwdin's method, and our own script averages over energy, so counts and shares are approximate.", "A shell's centre is the mean energy of the middle 80% of its filled states, over all its element's atoms, and its marks are the means around their 10% and 90% points. Its count includes its share of the bonds, so a formally empty shell has one too.", "What a shell has below the lowest energy that is counted, as in the 2s bands of N, O and F, is left out, so its count can be short.", "Energies are from the valence-band top, and states are counted down to −12 eV, or −17 for Ba 5p and Ge 4s. A shell may have gaps between its marks, so its centre is a mean and needn't be a level. Weight in a distant band can pull a mark far out, and the centre too.", "The shares of the highest filled and the lowest empty state are means over any states that are degenerate with them. Those within 0.3 eV can differ, since a flatter band nearby can outweigh that state.", "The rest of the states lies in shells that aren't named, such as most elements' outer s, or in no orbital, as between the atoms. At the lowest empty state it is so large that the named shells are a poor description. Most metals' empty p shells aren't projected on, so their neighbours' counts and shares take in part of that weight.", "The empty d shell of Ba is projected on for the shares, and not for the counts.", "The d shell of Ba is wide enough to take in part of the neighbours' states, so its weight in the filled states can be too high.", "These states are calculated without spin–orbit coupling, which would split Ba 5p.", "The remaining notes are on the crystal's structure and ground state.", "The gap in r²SCAN is typically 20 to 30% too narrow, by our tests."], "structure": {"cell": {"a": 11.927, "b": 3.425, "c": 8.448, "beta": 134.58}, "sites": [["Ba", "2a", 0, 0, 0], ["Mg", "2a", 0.1858, 0, 0.5604], ["Mg", "2a", 0.3807, 0, 0.202], ["Mg", "2a", 0.6517, 0, 0.8329], ["Ge", "2a", 0.8116, 0, 0.4483], ["N", "2a", 0.259, 0, 0.8624], ["N", "2a", 0.4059, 0, 0.6244], ["N", "2a", 0.6205, 0, 0.3739], ["N", "2a", 0.7862, 0, 0.2087]], "relaxed_in": "r²SCAN", "starting_structure": "a calculated one, made by putting other elements into a structure from the Materials Project or the Crystallography Open Database and relaxing it with the learned potential PET-OMat"}, "values": {"filled_shells": {"Ba 5p": {"electrons_per_atom": 5.9, "centre_eV": -11.93, "lower_mark_eV": -13.5, "upper_mark_eV": -10.7}, "Ge 4s": {"electrons_per_atom": 1.0, "centre_eV": -10.24, "lower_mark_eV": -15.8, "upper_mark_eV": -6.1}, "Ge 4p": {"electrons_per_atom": 1.3, "centre_eV": -3.81, "lower_mark_eV": -5.4, "upper_mark_eV": -2.2}, "N 2p": {"electrons_per_atom": 4.8, "centre_eV": -1.83, "lower_mark_eV": -4.6, "upper_mark_eV": -0.4}}, "shares_within_0.3_eV_of_the_valence_band_top_percent": {"N 2p": 91, "Ba 5d": 3, "the rest": 5}, "shares_within_0.3_eV_of_the_conduction_band_bottom_percent": {"Ba 5d": 23, "Ge 4p": 19, "N 2p": 18, "Ge 4s": 15, "the rest": 25}, "shares_of_the_highest_filled_state_percent": {"N 2p": 94, "Ba 5d": 2, "the rest": 4}, "shares_of_the_lowest_empty_state_percent": {"N 2p": 18, "Ge 4s": 15, "Ge 4p": 12, "Ba 5d": 3, "the rest": 53}}, "ground_state": {"method": "r²SCAN", "program": "our DFT code", "energy_above_hull_meV_per_atom": 17, "magnetic_order": "none"}, "notes_on_the_results": {"notes": ["The highest energy at which Ba 5p holds most of the states is −11.06 eV, and the next band begins 3.35 eV above that."]}, "run_times": {"this_property": ["Our DFT code, r²SCAN single point with density of states, 2 runs (9 atoms, 8×8×8 k-mesh, 17×17×17 k-mesh for the density of states): 65 to 72 s each on 16 vCPUs (AMD EPYC).", "Of these, the runs added for the analysis of the shells (methods run: r²SCAN) used 17 vCPU-minutes.", "Of these, the runs added for the analysis of the band edges (methods run: r²SCAN) used 19 vCPU-minutes.", "A calculation may also rest on runs that weren't added for it."]}}